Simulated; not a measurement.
{"formula": "SrMgIr2Si", "space_group": "P4/nmm", "property": "relaxed structure and formation energy", "method": {"name": "r²SCAN", "program": "our DFT code", "known_error": "On alloys and other crystals with few anions or none in our tests, it missed measured formation enthalpies by 0.05 eV per atom and volumes by 1.5% on average. Its competing phases and elements may have used any of our builds. Put on one zero, their energies agreed within 0.13 meV per atom in nine of ten, but about one magnetic run in fifty ended in another state."}, "notes": ["A learned potential took the relaxation's first steps, and DFT finished it. No distortion of lower symmetry was looked for, except any that an order of spins or orbitals brings, so the crystal may be unstable against one.", "The values with spin–orbit coupling rest on a further run, with no atom moved. All the others leave it out. In our tests on six compounds, our DFT code and VASP differed by 0.01 eV per atom on average in the coupling's effect on the formation energy.", "The hull is built from a list of measured and predicted phases of these elements, in the same method. Most of those were relaxed by a learned potential and then loosely by DFT, which in a few left the potential's cell as it was.", "In our tests the cohesive energies of 22 transition metals missed by 0.4 eV per atom on average, and a compound carries its elements' errors in proportion.", "The states at the Fermi level are averaged over about 0.1 eV.", "A label such as Ir1 counts that element's sites, in the structure's order.", "The formation energy is relative to fcc Sr (ferromagnetic in r²SCAN, unlike the real metal; the moments lower that metal by about 8 meV per Sr atom), hcp Mg, fcc Ir and diamond Si.", "Our list of phases has no other structure of this formula, so none was compared."], "values": {"formation_energy_eV_per_atom": -0.713, "energy_above_hull_meV_per_atom": 0, "cohesive_energy_eV_per_atom": 5.2, "band_gap_eV": 0.0, "states_at_fermi_level_per_eV_per_atom": 0.22, "unenhanced_sommerfeld_coefficient_mJ_per_K2_per_mol_of_atoms": 0.52, "density_g_per_cm3": 9.27, "volume_Å3_per_atom": 18.78, "magnetic_order": "none", "formation_energy_with_spin_orbit_eV_per_atom": -0.681, "band_gap_with_spin_orbit_eV": 0.0, "states_at_fermi_level_with_spin_orbit_per_eV_per_atom": 0.25, "dimensions_of_bonding": 3, "is_polar": false, "nearest_neighbours_Å": {"Ir–Si": 2.39, "Mg–Ir": 2.72, "Sr–Ir": 3.13}, "neighbours": {"Sr": "8 Ir (4 at 3.13 and 4 at 3.35 Å), 4 Si at 3.28 Å and 4 Mg at 3.44 Å [1 more Si at 3.82 Å]", "Mg": "4 Ir at 2.72 Å, 4 Mg at 2.97 Å and 4 Sr at 3.44 Å [cuboctahedron]", "Ir1": "4 Si at 2.42 Å, 4 Ir at 2.97 Å and 4 Sr at 3.35 Å", "Ir2": "1 Si at 2.39 Å, 4 Mg at 2.72 Å and 4 Sr at 3.13 Å", "Si": "5 Ir (1 at 2.39 and 4 at 2.42 Å) and 4 Sr at 3.28 Å [1 more Sr at 3.82 Å]"}, "shortest_distances_of_other_pairs_Å": {"Si–Si": 3.83}, "lowest_mixture_of_other_formulas": [{"formula": "SrIr2Si2", "space_group": "I4/mmm", "share_of_atoms": 0.5, "formation_energy_eV_per_atom": -0.959, "structure_is_by_analogy": true}, {"formula": "Mg3Ir", "space_group": "P6_3cm", "share_of_atoms": 0.2, "formation_energy_eV_per_atom": -0.35, "structure_is_from": "the Materials Project"}, {"formula": "SrIr", "space_group": "P6_3/mmc", "share_of_atoms": 0.2, "formation_energy_eV_per_atom": -0.361, "structure_is_by_analogy": true}, {"formula": "MgIr", "space_group": "Cmce", "share_of_atoms": 0.1, "formation_energy_eV_per_atom": -0.401, "structure_is_from": "the Materials Project"}], "energy_above_that_mixture_meV_per_atom": -51}, "structure": {"origin_choice": 2, "cell": {"a": 4.197, "c": 10.661}, "sites": [["Sr", "2c", 0.25, 0.25, 0.2554], ["Mg", "2a", 0.75, 0.25, 0], ["Ir", "2b", 0.75, 0.25, 0.5], ["Ir", "2c", 0.25, 0.25, 0.8372], ["Si", "2c", 0.25, 0.25, 0.6133]], "relaxed_in": "r²SCAN", "before_relaxation": {"source": "a guess, made by putting other elements into another crystal's structure, and relaxing or resizing it with learned potentials", "space_group": "P4/nmm", "origin_choice": 2, "cell": {"a": 4.193, "c": 10.742}, "sites": [["Sr", "2c", 0.25, 0.25, 0.2547], ["Mg", "2a", 0.75, 0.25, 0], ["Ir", "2b", 0.75, 0.25, 0.5], ["Ir", "2c", 0.25, 0.25, 0.8377], ["Si", "2c", 0.25, 0.25, 0.6133]]}}, "notes_on_the_results": {"notes": ["The relaxed crystal is itself among the listed phases, one built by analogy with a form of SrIr₂GaSi.", "No lower state came from starting with parallel spins.", "Its electrons could fill whole bands, but these overlap the next by at least 1.20 eV."]}, "run_times": {"relaxation_and_ground_state": ["The learned potential PET-MAD, first guess at the structure, which DFT may not use (10 atoms): 13 s on 4 vCPUs (Intel Xeon).", "Our DFT code, r²SCAN single point, 5 runs (10 atoms): from 9 s (196 k-points, light settings) to 16 s (486 k-points) on 4 vCPUs (AMD EPYC), summing to 68 s.", "Our DFT code, r²SCAN relaxation (10 atoms, 196 k-points, 5 steps): 18 s on 4 vCPUs (AMD EPYC).", "Our DFT code, r²SCAN relaxation (10 atoms, 486 k-points, 4 steps): 8 s on 16 vCPUs (AMD EPYC).", "Our DFT code, r²SCAN single point with band energies (10 atoms, 256 k-points, bands at 126 k-points): 9 s on 16 vCPUs (AMD EPYC).", "Our DFT code, r²SCAN single point with density of states (10 atoms, 147 k-points, 1,176-point k-mesh for the density of states): 16 s on 4 vCPUs (AMD EPYC).", "Our DFT code, r²SCAN+SOC single point with density of states (10 atoms, 147 k-points, 1,176-point k-mesh for the density of states): 20 s on 16 vCPUs (AMD EPYC).", "Together these used 18 vCPU-minutes."]}}